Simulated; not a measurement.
{"formula": "Fe2B2O5", "space_group": "P-1", "property": "relaxed structure and ground state", "method": {"name": "PBE+D3", "program": "dft", "in_general": "The crystal is relaxed with density functional theory in a plane-wave PAW code, using PBE+D3, with spin. That is PBE, a GGA functional, with the D3(BJ) correction for dispersion forces. DFT starts from a learned potential's guess (PET-MAD or PET-OMat) where that lies near the starting structure, and from the starting structure too where the guess goes far. A few collinear magnetic orders are tried wherever a moment survives, and the relaxation keeps the starting symmetry unless such an order lowers it. All this is at 0 K, for perfectly ordered crystals, without zero-point energy, spin–orbit coupling or a Hubbard U."}, "caution": "Some of these results are doubtful; see the notes after them.", "values": {"volume_Å3_per_atom": 9.8, "density_g_per_cm3": 4.02, "formation_energy_eV_per_atom": -1.745, "band_gap_eV": 0.23, "least_direct_gap_eV": 0.42, "magnetic_order": "antiferromagnetic", "net_spin_moment_μB_per_formula_unit": 0.0, "largest_atomic_spin_moment_μB": 3.36}, "structure": {"cell": {"a": 3.138, "b": 6.485, "c": 8.917, "alpha": 102.8, "beta": 88.05, "gamma": 94.66}, "sites": [["Fe", "2i", 0.1955, 0.3651, 0.1147], ["Fe", "2i", 0.2117, 0.7838, 0.6707], ["B", "2i", 0.3251, 0.3091, 0.6337], ["B", "2i", 0.3485, 0.8683, 0.1672], ["O", "2i", 0.2629, 0.0724, 0.166], ["O", "2i", 0.2488, 0.2722, 0.482], ["O", "2i", 0.2959, 0.5039, 0.7329], ["O", "2i", 0.2653, 0.6925, 0.0538], ["O", "2i", 0.4513, 0.1419, 0.6949]], "relaxed_in": "PBE+D3", "starting_structure": "a calculated one from the Materials Project", "before_relaxation": {"space_group": "P-1", "cell": {"a": 3.212, "b": 6.18, "c": 9.302, "alpha": 104.31, "beta": 90.26, "gamma": 91.57}, "sites": [["Fe", "2i", 0.241, 0.363, 0.1009], ["Fe", "2i", 0.2489, 0.7955, 0.6412], ["B", "2i", 0.3022, 0.3229, 0.6447], ["B", "2i", 0.3427, 0.8731, 0.1682], ["O", "2i", 0.2337, 0.0867, 0.178], ["O", "2i", 0.2376, 0.2768, 0.4969], ["O", "2i", 0.2536, 0.527, 0.7396], ["O", "2i", 0.2562, 0.6892, 0.0566], ["O", "2i", 0.4327, 0.1441, 0.703]]}}, "notes_on_the_results": {"notes": ["Relaxed Fe₂B₂O₅: space group P-1, 18 atoms in the primitive cell, 9.80 Å³ per atom, 4.02 g/cm³", "Neighbours: Fe1 and Fe2 have 6 O at 1.98 to 2.35 Å and 1 Fe at 2.58 Å [FeO₆ octahedron, uneven bonds, angles 60 to 108°]. B1 and B2 have 3 O at 1.35 to 1.42 Å. O1, O3 and O4 have 1 B at 1.36 to 1.38 Å and 3 Fe at 2.05 to 2.30 Å. O2 has 1 B at 1.35 Å and 2 Fe at 1.98 and 2.14 Å. O5 has 2 B at 1.41 and 1.42 Å (134° apart) and 1 Fe at 2.35 Å.", "Formation energy: −1.745 eV per atom, from ferromagnetic bcc Fe (space group Im-3m), α-rhombohedral B (space group R-3m) and O₂ molecules.", "D3's coefficients for Fe aren't steady in this crystal. As its lengths go from 85% to 102%, their change moves D3's energy by 69 meV per atom, by the program s-dftd3. In our tests of HSE06+D3, crystals in which it moved by over 8 meV per atom typically came out 2% larger in volume than in r²SCAN+rVV10, and others 3% smaller. So this cell and its energy may be false.", "Magnetism: antiferromagnetic, with no net moment. Spins are parallel out to 3.42 Å, and opposed in all of the Fe2–Fe2 pairs at 4.37 Å and in all at 4.67 Å. The spins form alternating (011) layers, 4.6 Å apart. The moments within atomic spheres, whose radii are about 0.4 of each atom's shortest bond and so grow with it, are Fe1 ±3.36, Fe2 ±3.32, O1 ±0.10, O2 ±0.08, O3 ±0.11, O4 ±0.08 μB.", "This is the lowest state found from 35 collinear starts. On the structure relaxed from parallel spins, rougher runs with fewer k-points give the states these energies in meV per Fe, by the share of pairs that are opposed: this order (none of Fe1–Fe2 at 2.58 Å, none of Fe1–Fe1 at 3.29 Å, all of Fe2–Fe2 at 4.37 Å and none at 4.79 Å), −11.5; none of Fe1–Fe2 at 2.58 Å, all of Fe1–Fe1 at 3.29 Å, all of Fe2–Fe2 at 4.37 Å and none at 4.79 Å, −8.5; none of Fe1–Fe2 at 2.58 Å, all of Fe1–Fe1 at 3.29 Å, all of Fe2–Fe2 at 4.37 Å and all at 4.79 Å, −6.9; parallel, 0; all of Fe1–Fe2 at 2.58 Å, none of Fe1–Fe1 at 3.29 Å, none of Fe2–Fe2 at 4.37 Å and none at 4.79 Å, +281. With the full k-points, and relaxed only where that promised a gain, this state lies 11.5 meV per Fe below parallel spins. Relaxing this order promised next to no gain, so its structure is the one to which the parallel start relaxed. The list leaves out further states, from −6.8 up.", "Band gap (PBE+D3): 0.23 eV, indirect. The least direct gap is 0.42 eV. That is in the zone of the magnetic cell, which is twice as large as the crystal's primitive cell and folds its bands."], "on_the_method": {"caveats": ["D3's coefficients for Fe aren't steady in this crystal. As its lengths go from 85% to 102%, their change moves D3's energy by 69 meV per atom, by the program s-dftd3. In our tests of HSE06+D3, crystals in which it moved by over 8 meV per atom typically came out 2% larger in volume than in r²SCAN+rVV10, and others 3% smaller. So this cell and its energy may be false.", "D3's coefficients change steeply with this crystal's size, which may have given it a false cell, energy, modulus or magnetic order."]}}, "run_times": {"this_calculation": ["The learned potential PET-OMat, first guess at the structure, which DFT may not use (18 atoms): 10 s on 4 vCPUs (AMD EPYC).", "PBE+D3 single point, 8 runs (18 atoms): from 13 s (80 k-points, light settings) to 38 s (80 k-points, spin-polarised, light settings) on 4 vCPUs (AMD EPYC), summing to 3.7 min.", "PBE+D3 single point, 35 runs (spin-polarised): from 5 s (18 atoms, 96 k-points, light settings) to 52 s (36 atoms, 120 k-points) on 16 vCPUs, summing to 6.0 min.", "PBE+D3 relaxation, 2 runs (18 atoms, spin-polarised): 10 s (120 k-points, 2 steps) and 84 s (216 k-points, 14 steps) on 16 vCPUs (AMD EPYC).", "PBE+D3 single point with band energies, 2 runs (36 atoms, 120 k-points, spin-polarised): 19 s (bands at 45 k-points) and 46 s (bands at 228 k-points) on 16 vCPUs (AMD EPYC).", "s-dftd3, D3 dispersion energies at several volumes (18 atoms): 1 s on 4 vCPUs (Intel Xeon).", "Together these used 2.6 vCPU-hours."]}}